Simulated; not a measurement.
{"formula": "C8H20Cl2CoN4O4", "space_group": "P-1", "property": "magnetic ground state among collinear orders", "method": {"name": "r²SCAN+rVV10", "program": "dft", "known_error": "On insulators without a U in our tests, it told rightly whether a magnet has a net moment or is an antiferromagnet in 124 of 135, missed measured ordered moments by 0.4 μB on average, and gave an order to 9 of 22 that really have none. Its competing phases and elements may have used any of our builds. Put on one zero, their energies agreed within 0.13 meV per atom in nine of ten, but about one magnetic run in fifty ended in another state."}, "notes": ["The moments are spins alone, and a site's is that within a sphere whose radius is about 0.4 of its atom's shortest bond.", "A label such as N2 counts that element's sites, in the structure's order.", "Without a U, the gap in r²SCAN+rVV10 of a compound with moments on an open d shell can be several times too narrow."], "caution": "Some of these results are doubtful; see the notes after them.", "values": {"magnetic_order": "ferromagnetic", "kind_of_order_is_decided_in_this_method": false, "net_moment_μB_per_formula_unit": 3.0, "magnetisation_T": 0.094, "site_moments_μB": {"N2": 0.03, "Co": 2.55, "Cl": 0.04}, "list_of_orders": [{"order": "spins opposed in all of the Co–Co pairs at 7.46 Å, none at 7.49 Å and none at 8.23 Å", "energy_meV_per_magnetic_atom": -0.1}, {"order": "spins opposed in none of the Co–Co pairs at 7.46 Å, all at 7.49 Å and none at 8.23 Å", "energy_meV_per_magnetic_atom": -0.1}, {"order": "spins opposed in all of the Co–Co pairs at 7.46 Å, all at 7.49 Å and all at 8.23 Å", "energy_meV_per_magnetic_atom": -0.1}, {"order": "spins opposed in none of the Co–Co pairs at 7.46 Å, none at 7.49 Å and all at 8.23 Å", "energy_meV_per_magnetic_atom": -0.1}, {"order": "parallel spins", "energy_meV_per_magnetic_atom": 0}]}, "structure": {"cell": {"a": 7.487, "b": 7.462, "c": 8.617, "alpha": 100.62, "beta": 116.51, "gamma": 109.36}, "sites": [["N", "2i", 0.1352, 0.2311, 0.9159], ["N", "2i", 0.3339, 0.0398, 0.1834], ["H", "2i", 0.0964, 0.4093, 0.0661], ["H", "2i", 0.2205, 0.0749, 0.7754], ["H", "2i", 0.1772, 0.7527, 0.5651], ["H", "2i", 0.2102, 0.3149, 0.5957], ["H", "2i", 0.2195, 0.7227, 0.3779], ["H", "2i", 0.2913, 0.5168, 0.7981], ["H", "2i", 0.3178, 0.9745, 0.5385], ["H", "2i", 0.2631, 0.8068, -0.0033], ["H", "2i", 0.444, 0.2917, 0.3964], ["H", "2i", 0.4793, 0.4175, 0.8006], ["Co", "1a", 0, 0, 0], ["C", "2i", 0.2163, 0.2196, 0.8139], ["C", "2i", 0.3032, 0.3785, 0.7499], ["C", "2i", 0.2953, 0.8188, 0.5242], ["C", "2i", 0.4868, 0.1757, 0.3507], ["O", "2i", 0.1269, 0.4149, 0.9666], ["O", "2i", 0.3916, 0.8929, 0.1278], ["Cl", "2i", 0.0468, 0.2771, 0.2442]], "relaxed_in": "r²SCAN+rVV10", "starting_structure": "a measured one from the Crystallography Open Database"}, "ground_state": {"method": "r²SCAN+rVV10", "program": "dft", "energy_above_hull_meV_per_atom": 333}, "notes_on_the_results": {"notes": ["By their coarse meshes of k-points, the list's energies can be several meV off.", "Its volume ends 6% smaller than in the measured structure from which it began. The calculation leaves out thermal and zero-point expansion.", "The magnetic order is undecided, since the lowest states are too close to rank with confidence. One of them has opposed spins and no net moment, and the values are for another. The spins lie 7.5 Å or more apart and hardly couple, so they would be paramagnetic at all but the lowest temperatures.", "No state is clearly lower than this one, of those found from nine collinear starts. The list's distances and energies, per Co, are from rougher runs with fewer k-points, on the structure relaxed from parallel spins. With the full k-points, and relaxed only where that promised a gain, the best other state lies 0.1 meV per Co lower. That is so slight that parallel spins are shown by convention. The list leaves out further states, from 0.0 up.", "Other spin states of Co were relaxed from the one that is given, of a net 3 μB per Co, with any net moment held. They kept its symmetry, so another distortion could lower them. The state of 1 μB lies 215 meV per Co lower. So the state of 3 μB, to which every other result here belongs, isn't the lowest."]}}